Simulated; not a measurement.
{"formula": "TiRhSn", "space_group": "P6_3/mmc", "property": "relaxed structure and formation energy", "method": {"name": "r²SCAN", "program": "dft", "known_error": "On alloys and other crystals with few anions or none in our tests, it missed measured formation enthalpies by 0.05 eV per atom and volumes by 1.5% on average. Its competing phases and elements may have used any of our builds. Put on one zero, their energies agreed within 0.13 meV per atom in nine of ten, but about one magnetic run in fifty ended in another state."}, "notes": ["A learned potential took the relaxation's first steps, and DFT finished it. No distortion of lower symmetry was looked for, except any that an order of spins or orbitals brings, so the crystal may be unstable against one.", "The values with spin–orbit coupling rest on a further run, with no atom moved and the spins started along c. All the others leave it out.", "The hull is built from a list of measured and predicted phases of these elements, in the same method. Most of those were relaxed by a learned potential and then loosely by DFT, which in a few left the potential's cell as it was.", "In our tests the cohesive energies of 22 transition metals missed by 0.4 eV per atom on average, and a compound carries its elements' errors in proportion.", "The states at the Fermi level are averaged over about 0.1 eV.", "The formation energy is relative to ω-Ti (lower in r²SCAN than its usual form), fcc Rh and grey Sn.", "r²SCAN puts grey tin, the reference for Sn, about 0.1 eV per atom too far below white tin, the metal (against the real difference in Mehl et al., arXiv:2010.07168). So a metal's formation energy can be about 0.1 eV too high for each Sn atom, as our fit to measured intermetallics also finds, with a wide scatter. That changes its energy above the hull only where elemental Sn is a competing phase."], "caution": "Some of these results are doubtful; see the notes after them.", "structure": {"cell": {"a": 4.568, "c": 5.575}, "sites": [["Ti", "2a", 0, 0, 0], ["Rh", "2c", "1/3", "2/3", 0.25], ["Sn", "2d", "1/3", "2/3", 0.75]], "relaxed_in": "r²SCAN", "before_relaxation": {"source": "a calculated one from the Alexandria database", "space_group": "P6_3/mmc", "cell": {"a": 4.609, "c": 5.555}, "sites": [["Ti", "2a", 0, 0, 0], ["Rh", "2c", "1/3", "2/3", 0.25], ["Sn", "2d", "1/3", "2/3", 0.75]]}}, "values": {"formation_energy_eV_per_atom": -0.627, "energy_above_hull_meV_per_atom": 74, "cohesive_energy_eV_per_atom": 5.09, "band_gap_eV": 0.0, "states_at_fermi_level_per_eV_per_atom": 0.49, "unenhanced_sommerfeld_coefficient_mJ_per_K2_per_mol_of_atoms": 1.15, "density_g_per_cm3": 8.88, "volume_Å3_per_atom": 16.79, "magnetic_order": "antiferromagnetic", "kind_of_order_is_decided_in_this_method": true, "net_moment_μB_per_formula_unit": 0.0, "formation_energy_with_spin_orbit_eV_per_atom": -0.625, "band_gap_with_spin_orbit_eV": 0.0, "states_at_fermi_level_with_spin_orbit_per_eV_per_atom": 0.49, "dimensions_of_bonding": 3, "is_polar": false, "nearest_neighbours_Å": {"Rh–Sn": 2.64, "Ti–Ti": 2.79}, "neighbours": {"Ti": "2 Ti at 2.79 Å, 6 Rh at 2.98 Å and 6 Sn at 2.98 Å", "Rh": "5 Sn (3 at 2.64 and 2 at 2.79 Å) and 6 Ti at 2.98 Å", "Sn": "5 Rh (3 at 2.64 and 2 at 2.79 Å) and 6 Ti at 2.98 Å"}, "shortest_distances_of_other_pairs_Å": {"Rh–Rh": 3.84, "Sn–Sn": 3.84}, "lowest_mixture_of_other_formulas": [{"formula": "Ti7Rh7Sn6", "space_group": "Cm", "share_of_atoms": 0.952, "formation_energy_eV_per_atom": -0.736, "structure_is_from": "our own calculations"}, {"formula": "Sn", "share_of_atoms": 0.048}], "energy_above_that_mixture_meV_per_atom": 74}, "notes_on_the_results": {"notes": ["Another structure of this formula, one from Alexandria in space group Cm, lies 65 meV per atom below the crystal. That structure has a formation energy of −0.693 eV per atom and 18.5 Å³ per atom, and is listed with 6 atoms in its primitive cell. On its own mesh of k-points, that structure's gap is 0.5 eV in r²SCAN (a full calculation, which looks between those k-points, may find it up to 1 eV narrower, or closed).", "Only some starts reach its moments, and DFT often gives such a metal moments that the real one lacks, so this one's may not be real.", "In its magnetic order, a distortion shifts atoms by up to 0.01 Å, which is averaged out in the structure that is given."]}, "run_times": {"relaxation_and_ground_state": ["The learned potential PET-MAD, first guess at the structure, which DFT may not use (6 atoms): 11 s on 4 vCPUs (AMD EPYC).", "r²SCAN single point, 10 runs: from 5 s (6 atoms, 100 k-points, spin-polarised) to 25 s (12 atoms, 256 k-points, spin-polarised, light settings) on 4 vCPUs, summing to 2.0 min.", "r²SCAN single point, 5 runs (spin-polarised): from 10 s (12 atoms, 256 k-points, light settings) to 29 s (24 atoms, 128 k-points, light settings) on 16 vCPUs, summing to 89 s.", "r²SCAN relaxation, 4 runs (6 atoms, 448 k-points, spin-polarised): from 12 s to 27 s (both of those: 2 steps) on 4 vCPUs, summing to 67 s.", "r²SCAN relaxation, 3 runs: from 5 s (6 atoms, 1,210 k-points, 4 steps) to 31 s (12 atoms, 605 k-points, spin-polarised, 5 steps) on 16 vCPUs, summing to 52 s.", "r²SCAN single point with band energies (12 atoms, 605 k-points, bands at 120 k-points, spin-polarised): 22 s on 16 vCPUs (AMD EPYC).", "r²SCAN single point with density of states (12 atoms, 147 k-points, 1,176-point k-mesh for the density of states, spin-polarised): 29 s on 16 vCPUs (Intel Xeon).", "r²SCAN+SOC single point with density of states (12 atoms, 147 k-points, 1,176-point k-mesh for the density of states): 27 s on 16 vCPUs (AMD EPYC).", "Together these used 72 vCPU-minutes."]}}